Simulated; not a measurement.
{"formula": "Y3MgAlS7", "space_group": "P6_3", "property": "piezoelectric response", "method": {"name": "r²SCAN, from the Berry phases and stresses of strained cells, the Born charges and the vibrations at Γ, at 0 K", "program": "dft", "known_error": "In our tests of r²SCAN on three crystals like wurtzite, d₃₃ was 2 to 20% from the measured one, and a soft crystal's coefficients, or those whose electrons' and atoms' parts largely cancel, can be much further off."}, "notes": ["The coefficients are the independent ones of one domain, in Voigt's notation, with x along a and y in the plane of a and b. e is for a held strain, and d for a free crystal. Both change sign in the inverted crystal.", "The remaining notes are on the crystal's structure and ground state.", "The gap in r²SCAN is typically 20 to 30% too narrow, by our tests."], "values": {"largest_longitudinal_e_C_per_m2": 0.97, "largest_longitudinal_d_pC_per_N": 9.8, "largest_shear_d_pC_per_N": 8.6, "size_of_hydrostatic_d_pC_per_N": 7.3, "largest_longitudinal_g_mV_m_per_N": 70.7, "largest_thickness_coupling_k2_percent": 6.2, "largest_shear_thickness_coupling_k2_percent": 2.0, "largest_clamped_film_e31f_C_per_m2": 0.39, "largest_harvesting_figure_GPa": 1.1, "e_C_per_m2": {"e14": 0.06, "e15": 0.03, "e31": -0.22, "e33": -0.97}, "d_pC_per_N": {"d14": 1.4, "d15": 0.7, "d31": 1.2, "d33": -9.8}, "elastic_constants_GPa": {"C11": 111, "C12": 30.9, "C13": 40.1, "C33": 109, "C44": 43.0}}, "structure": {"cell": {"a": 9.7, "c": 6.163}, "sites": [["Y", "6c", 0.1521, 0.3811, 0], ["Mg", "2a", 0, 0, 0.3305], ["Al", "2b", "1/3", "2/3", 0.4237], ["S", "2b", "1/3", "2/3", 0.7867], ["S", "6c", 0.0937, 0.5734, 0.2677], ["S", "6c", 0.1054, 0.2428, 0.5907]], "relaxed_in": "r²SCAN", "starting_structure": "a guess, made by putting other elements into another crystal's structure, and relaxing or resizing it with learned potentials"}, "ground_state": {"method": "r²SCAN", "program": "dft", "energy_above_hull_meV_per_atom": 18, "magnetic_order": "none"}, "notes_on_the_results": {"notes": ["The longitudinal e is largest in size along c, at −0.97 C/m². Of that, −0.05 comes from the electrons with the atoms held, and −0.92 from the atoms' shifts, to which the vibration at 119 cm⁻¹ (64% S, 20% Mg and 14% Y, by kinetic energy) gives −0.60.", "A plate's most nearly longitudinal thickness vibration has a coupling k² of up to 6.2%, with the plate's normal along c. Along it, the static permittivity with the cell held is 14.6, and the stiffness against stretching is 109 GPa. A shear thickness vibration's k² is up to 2.0%, with the normal along any direction 33° from c. Its motion is along (x, y, z) = (0.82, −0.01, −0.57) if the normal lies between x and z, with an e of 0.31 C/m² in size and a stiffness at zero field of 36.3 GPa. The static permittivity along that normal is 14.8.", "In a film that its substrate holds in the plane, the transverse coefficient e₃₁,f, which is the charge on its faces for a stretch in the plane, is up to 0.39 C/m² in size, with the film's normal along any direction 56° from c. With that normal, e₃₁,f is −0.39 C/m² for a stretch along (x, y, z) = (−0.56, −0.11, 0.82) if the normal lies between x and z, against −0.03 for one across that. Of the −0.39, −0.03 comes from the electrons with the atoms held, and −0.36 from the atoms' shifts, to which the vibration at 119 cm⁻¹ (64% S, 20% Mg and 14% Y, by kinetic energy) gives −0.23. The harvesting figure e₃₁,f²/ε is up to 1.1 GPa, with the normal along any direction 56° from c, where the film's relative permittivity is 15.2.", "In size, the largest longitudinal d is 9.8 pC/N, along c. The largest voltage coefficient g of a plate with electrodes on its faces, which is d over the free crystal's permittivity, both along its normal, is 70.7 mV m/N, along c. The largest shear coefficient of any cut is 8.6 pC/N in size, with the field along any direction 35° from c, and the shear in a plane that contains the field. The hydrostatic coefficient, which is the polarisation that an equal pressure on all sides gives, is 7.3 pC/N in size. For a field along the polar axis, in whichever sense gives the larger result, the least of the three principal strain coefficients is −1.2 pC/N."]}, "run_times": {"this_property": ["r²SCAN DFPT Γ-point phonons, permittivity and Born charges with their ground state (24 atoms, 36 k-points, further k-points of its own for the field's response): 2.3 min on 16 vCPUs (Intel Xeon).", "r²SCAN single point with Berry-phase polarisation, 3 runs (24 atoms, 36 k-points): 19 to 20 s each on 4 vCPUs (AMD EPYC), summing to 59 s.", "r²SCAN single point with Berry-phase polarisation, 2 runs (24 atoms, 36 k-points): 12 to 14 s each on 16 vCPUs (AMD EPYC).", "Together these used 48 vCPU-minutes."]}}